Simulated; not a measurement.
{"formula": "K2BaThO4", "space_group": "P2/m", "property": "relaxed structure and formation energy", "method": {"name": "r²SCAN", "program": "our DFT code", "known_error": "On oxides and halides in our tests, it missed measured formation enthalpies by 0.07 eV per atom and volumes by 1% on average. Its competing phases and elements may have used any of our builds. Put on one zero, their energies agreed within 0.13 meV per atom in nine of ten, but about one magnetic run in fifty ended in another state."}, "notes": ["A learned potential took the relaxation's first steps, and DFT finished it. No distortion of lower symmetry was looked for, except any that an order of spins or orbitals brings, so the crystal may be unstable against one.", "The values with spin–orbit coupling rest on a further run, with no atom moved. All the others leave it out. In our tests on ThN and ThTe, the coupling raised the formation energy by 0.01 eV per atom in our DFT code, but by 0.06 and 0.03 in VASP.", "The hull is built from a list of measured and predicted phases of these elements, in the same method. Most of those were relaxed by a learned potential and then loosely by DFT, which in a few left the potential's cell as it was.", "In our tests the cohesive energies of Th to Cm missed by up to 1 eV per atom.", "A label such as K1 counts that element's sites, in the structure's order.", "The formation energy is relative to bcc K, bcc Ba, fcc Th and O₂ molecules.", "Our list of phases has no other structure of this formula, so none was compared.", "Thorium has no stable isotope, so this crystal is radioactive.", "The gap in r²SCAN is typically 20 to 30% too narrow, by our tests.", "With spin–orbit coupling a gap in r²SCAN is usually too narrow, so it needn't be nearer the real one than the gap without."], "values": {"formation_energy_eV_per_atom": -2.771, "energy_above_hull_meV_per_atom": 28, "cohesive_energy_eV_per_atom": 5.4, "band_gap_eV": 3.57, "gap_is_direct": true, "least_direct_gap_eV": 3.57, "density_g_per_cm3": 5.43, "volume_Å3_per_atom": 19.57, "magnetic_order": "none", "formation_energy_with_spin_orbit_eV_per_atom": -2.772, "band_gap_with_spin_orbit_eV": 3.45, "least_direct_gap_with_spin_orbit_eV": 3.45, "dimensions_of_bonding": 3, "is_polar": false, "nearest_neighbours_Å": {"Th–O": 2.27, "Ba–O": 2.65, "K–O": 2.78}, "neighbours": {"K1": "6 O (4 at 2.94 and 2 at 3.23 Å) [KO₆ octahedron, angles 79 to 101°]", "K2": "6 O (4 at 2.78 and 2 at 2.82 Å) [KO₆ octahedron, angles 75 to 105°]", "Ba": "6 O (4 at 2.65 and 2 at 2.72 Å) [BaO₆ octahedron, angles 74 to 106°]", "Th": "6 O (2 at 2.27 and 4 at 2.42 Å) [ThO₆ octahedron, angles 78 to 102°]", "O1": "1 Th at 2.27 Å, 2 Ba at 2.65 Å and 3 K (2 at 2.78 and 1 at 3.23 Å)", "O2": "2 Th at 2.42 Å (102° apart), 1 Ba at 2.72 Å and 3 K (1 at 2.82 and 2 at 2.94 Å)"}, "shortest_distances_of_other_pairs_Å": {"K–K": 3.76, "Ba–Ba": 3.76, "Th–Th": 3.76, "K–Ba": 3.8, "K–Th": 3.8, "Ba–Th": 3.84}, "lowest_mixture_of_other_formulas": [{"formula": "K2ThO3", "space_group": "C2/c", "share_of_atoms": 0.75, "formation_energy_eV_per_atom": -2.812, "structure_is_from": "the Materials Project"}, {"formula": "BaO", "space_group": "Fm-3m", "share_of_atoms": 0.25, "formation_energy_eV_per_atom": -2.759, "structure_is_from": "the Materials Project"}], "energy_above_that_mixture_meV_per_atom": 28}, "measured": ["Measured on K2BaThO4 (disordered NaCl type, Fm-3m): density 5.47 g/cm³ (X-ray density, X-ray diffraction).", "Measured on K2BaThO4 (disordered NaCl type, Fm-3m): density 5.43 g/cm³ (experimental density)."], "structure": {"cell": {"a": 6.641, "b": 3.757, "c": 6.707, "beta": 110.67}, "sites": [["K", "1a", 0, 0, 0], ["K", "1f", 0, 0.5, 0.5], ["Ba", "1e", 0.5, 0.5, 0], ["Th", "1g", 0.5, 0, 0.5], ["O", "2m", 0.3069, 0, 0.719], ["O", "2n", 0.3031, 0.5, 0.2935]], "relaxed_in": "r²SCAN", "before_relaxation": {"source": "a calculated one from the Alexandria database", "space_group": "P2/m", "cell": {"a": 6.75, "b": 3.787, "c": 6.759, "beta": 110.7}, "sites": [["K", "1a", 0, 0, 0], ["K", "1f", 0, 0.5, 0.5], ["Ba", "1e", 0.5, 0.5, 0], ["Th", "1g", 0.5, 0, 0.5], ["O", "2m", 0.3083, 0, 0.7165], ["O", "2n", 0.3051, 0.5, 0.2943]]}}, "notes_on_the_results": {"notes": ["Through its 6 O, Ba shares edges with 2 Ba and 4 Th. Through its 6 O, Th shares edges with 4 Ba and 2 Th. That count leaves out K.", "No moments survive from a start with parallel spins.", "The band gap is direct, at Γ."]}, "run_times": {"relaxation_and_ground_state": ["The learned potential PET-MAD, first guess at the structure, which DFT may not use (8 atoms): 10 s on 4 vCPUs (Intel Xeon).", "Our DFT code, r²SCAN single point, 3 runs (8 atoms): from 7 s (48 k-points) to 14 s (240 k-points) on 4 vCPUs (Intel Xeon), summing to 29 s.", "Our DFT code, r²SCAN relaxation (8 atoms, 54 k-points, 5 steps): 10 s on 4 vCPUs (Intel Xeon).", "Our DFT code, r²SCAN single point with band energies, 2 runs (8 atoms, 54 k-points): 10 s (bands at 11 k-points) and 13 s (bands at 136 k-points) on 4 vCPUs (Intel Xeon).", "Our DFT code, r²SCAN+SOC single point with band energies (8 atoms, 48 k-points, bands at 10 k-points): 17 s on 4 vCPUs (Intel Xeon).", "Our DFT code, r²SCAN+SOC single point with band energies (8 atoms, 48 k-points, with a search for the band edges over many further k-points): 12 s on 16 vCPUs (Intel Xeon).", "Together these used 9.1 vCPU-minutes."]}}